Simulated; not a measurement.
{"formula": "Nb5Ge3", "space_group": "I4/mcm", "property": "Bader charges", "method": {"name": "r²SCAN, with Bader's analysis of the density", "program": "our DFT code", "known_error": "In our tests on over 100 crystals, our DFT code's and VASP's mean charges of an element differed by 0.01 e in the median, and by about 0.3 e at most, in perchlorates, where our DFT code's match a calculation with all the electrons."}, "notes": ["Sites are numbered by element in the order of the structure's list, and are given only where an element's atoms differ by 0.05 e or more.", "A Bader charge is not an oxidation state: in a salt it's usually smaller, and in an alloy it also counts how the atoms share the space.", "Our own script averages the atoms' charges, and gives any maximum of the density on a bond between two like atoms of a non-metal or metalloid to those atoms.", "Electrons between the atoms, as in an electride, count as an atom's unless the density has a maximum there."], "caution": "The crystal's structure or ground state is in some doubt; see the notes after the results.", "values": {"mean_charges_e": {"Nb": 0.71, "Ge": -1.19}, "charges_of_unlike_sites_e": {"Nb1": 0.61, "Nb2": 0.74, "Ge1": -1.09, "Ge2": -1.24}, "mean_basin_volumes_Å3": {"Nb": 15.6, "Ge": 18.5}}, "structure": {"cell": {"a": 10.188, "c": 5.138}, "sites": [["Nb", "4b", 0, 0.5, 0.25], ["Nb", "16k", 0.0758, 0.2222, 0], ["Ge", "4a", 0, 0, 0.25], ["Ge", "8h", 0.1654, 0.6654, 0]], "relaxed_in": "r²SCAN", "starting_structure": "a calculated one from the Materials Project"}, "ground_state": {"method": "r²SCAN", "program": "our DFT code", "energy_above_hull_meV_per_atom": 13, "magnetic_order": "none"}, "notes_on_the_results": {"notes": ["The remaining notes are on the crystal's structure and ground state.", "The crystal lies 13 meV per atom above another structure of this formula, one from Alexandria in space group I4/mcm too but with its atoms arranged differently."]}, "run_times": {"this_property": ["Our DFT code, r²SCAN single point with Bader charges (16 atoms, 320 k-points): 43 s on 4 vCPUs (Intel Xeon)."]}}